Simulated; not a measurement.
{"formula": "Gd3Ga5O12", "space_group": "Ia-3d", "property": "relaxed structure and ground state", "method": {"name": "HSEsol", "program": "dft", "in_general": "The crystal is relaxed with density functional theory in a plane-wave PAW code, using HSEsol, a hybrid of PBEsol with a quarter of exact exchange at short range, with spin. DFT starts from a learned potential's guess (PET-MAD or PET-OMat) where that lies near the starting structure, and from the starting structure too where the guess goes far. A few collinear magnetic orders are tried wherever a moment survives, and the relaxation keeps the starting symmetry unless such an order lowers it. All this is at 0 K, for perfectly ordered crystals, without zero-point energy, spin–orbit coupling, a Hubbard U or long-range dispersion forces. Here r²SCAN relaxes each crystal first and searches its magnetic orders. HSEsol then relaxes it again on a coarser k-mesh, and its energy is corrected to the usual mesh by the change that r²SCAN shows between the two. In HSE06, where we tested it, that leaves an error of about 2 meV per atom in an insulator, and up to 20 in a metal. Where both functionals give a crystal no moments and a gap of over 0.15 eV, and r²SCAN shows that the coarser mesh displaces its structure, that is corrected in the same way.", "caveats": ["HSEsol keeps HSE06's screening length, which HSE06's authors chose partly by its agreement with 13 solids' measured band gaps, and this crystal may have been among them."]}, "values": {"volume_Å3_per_atom": 11.56, "density_g_per_cm3": 7.27, "formation_energy_eV_per_atom": -2.721, "band_gap_eV": 5.23, "least_direct_gap_eV": 5.23, "magnetic_order": "antiferromagnetic", "net_spin_moment_μB_per_formula_unit": 0.0, "largest_atomic_spin_moment_μB": 6.89}, "structure": {"cell": {"a": 12.275}, "sites": [["Gd", "24c", 0.125, 0, 0.25], ["Ga", "16a", 0, 0, 0], ["Ga", "24d", 0.375, 0, 0.25], ["O", "96h", 0.0286, 0.0542, 0.6493]], "relaxed_in": "HSEsol", "starting_structure": "a measured one from the Crystallography Open Database", "before_relaxation": {"space_group": "Ia-3d", "cell": {"a": 12.383}, "sites": [["Gd", "24c", 0.125, 0, 0.25], ["Ga", "16a", 0, 0, 0], ["Ga", "24d", 0.375, 0, 0.25], ["O", "96h", 0.0289, 0.0542, 0.6494]]}}, "measured": ["Measured at an unlisted temperature: a = 12.383 Å (Sawada, Journal of Solid State Chemistry, 1997; COD 9013458). The relaxed volume is 2.6% smaller. In the measured cell, the relaxed fractional coordinates put every atom within 0.01 Å of its measured place."], "notes_on_the_results": {"notes": ["Relaxed Gd₃Ga₅O₁₂: space group Ia-3d, 80 atoms in the primitive cell, 11.56 Å³ per atom, 7.27 g/cm³", "Neighbours: Gd has 8 O (4 at 2.35 and 4 at 2.45 Å). Ga1 has 6 O at 1.98 Å [GaO₆ octahedron, angles 85 to 95°]. Ga2 has 4 O at 1.84 Å [GaO₄ tetrahedron, angles 100 to 115°]. O has 2 Ga at 1.84 and 1.98 Å (128° apart) and 2 Gd at 2.35 and 2.45 Å. The shortest Gd–Ga distance is 3.07 Å, Ga–Ga 3.43 Å and Gd–Gd 3.76 Å.", "Formation energy: −2.721 eV per atom, from ferromagnetic hcp Gd (space group P6_3/mmc), α-Ga (space group Cmce) and O₂ molecules.", "Magnetism: undecided, since the lowest states are too close to rank with confidence. One has a net moment of 7.0 μB per formula unit, and the results here are for another, which is antiferromagnetic, with no net moment. That doubt is from r²SCAN's search. Spins are opposed in 2/3 of the Gd–Gd pairs at 3.76 Å. The moments within atomic spheres, whose radii are about 0.4 of each atom's shortest bond and so grow with it, are Gd ±6.89 μB. r²SCAN searched the magnetic orders from 22 collinear starts, and its best with opposed spins was then relaxed in HSEsol, as were parallel spins. In HSEsol it lies 0.4 meV per Gd below them, which is too little to rank them. The order that can't be ranked against this one has a net moment. In r²SCAN itself, the best order with opposed spins lies 0.6 meV per Gd below parallel spins.", "r²SCAN had relaxed the crystal to 11.85 Å³ per atom.", "Band gap (HSEsol): 5.23 eV, direct, at Γ. On this structure r²SCAN's gap is 4.21 eV, and direct."]}, "run_times": {"this_calculation": ["The learned potential PET-OMat, first guess at the structure, which DFT may not use (80 atoms): 6 s on 4 vCPUs (AMD EPYC).", "r²SCAN single point, 30 runs (80 atoms, spin-polarised): from 44 s (2×2×2 k-mesh, light settings) to 7.1 min (45 k-points) on 16 vCPUs, summing to 69 min.", "r²SCAN single point, 2 runs (80 atoms, 2 k-points, spin-polarised): 94 s to 1.7 min each on 4 vCPUs (AMD EPYC).", "r²SCAN relaxation (80 atoms, 3×3×3 k-mesh, spin-polarised, 5 steps): 4.8 min on 16 vCPUs (Intel Xeon).", "HSEsol single point, 5 runs (80 atoms, spin-polarised): from 6.6 min (2 k-points) to 16 min (4 k-points) on 32 vCPUs, summing to 50 min.", "PBEsol+U single point (80 atoms, 2×2×2 k-mesh, spin-polarised): 33 s on 16 vCPUs (AMD EPYC).", "PBEsol+U single point (80 atoms, 2×2×2 k-mesh, spin-polarised): 1.9 min on 4 vCPUs (AMD EPYC).", "HSEsol relaxation, 2 runs (80 atoms, 2 k-points, spin-polarised, 5 steps): 23 to 26 min each on 32 vCPUs.", "r²SCAN single point with band energies, 2 runs (80 atoms, 45 k-points, spin-polarised): 5.2 min (bands at 9 k-points) and 10 min (bands at 14 k-points) on 16 vCPUs.", "Together these used 77 vCPU-hours."]}}